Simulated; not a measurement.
{"formula": "Li4OsH6", "space_group": "R-3c", "property": "phonon spectrum", "method": {"name": "harmonic phonons by finite displacements in r²SCAN", "program": "The DFT code for the forces and phonopy 4.13 for the interpolation, with our own scripts for the force constants and sums", "known_error": "In our tests of r²SCAN on insulators without moments, the highest optical frequency at Γ, without any longitudinal shift, was typically 1.3% from the measured one (91 crystals) and the entropy at 298 K 1.2% (62), with nine in ten within about 6 and 4%, but one soft polar mode was 30% too low."}, "notes": ["The force constants are from frozen waves at 4 distinct wavevectors, on a superlattice that is at least 11 Å across.", "The LO–TO splitting is from Born charges and ε∞ found by perturbation theory with r²SCAN.", "The sums over the modes are given whether or not the crystal survives to each temperature, and leave out anharmonicity and thermal expansion.", "An instability between the calculated wavevectors could be missed, as could a weak one to a uniform strain.", "The Debye temperature is that of a Debye spectrum with the same mean frequency, and can lie far from the usual one, which rests on the sound waves.", "The dispersion's lines are in the reciprocal axes of the conventional cell, and run from Γ up to the wave that doubles the primitive cell. A point with * is interpolated, which is least sure for the lowest branches, and can make a real mode imaginary. At ζ = 0 the longitudinal modes have their shift for that direction.", "Wavevectors q are in the reciprocal axes of the conventional cell.", "The values leave out spin–orbit coupling.", "The remaining notes are on the crystal's structure and ground state.", "The gap in r²SCAN is typically 20 to 30% too narrow, by our tests.", "With spin–orbit coupling a gap in r²SCAN is usually too narrow, so it needn't be nearer the real one than the gap without."], "structure": {"cell": {"a": 8.201, "c": 10.082}, "sites": [["Li", "6a", 0, 0, 0.25], ["Li", "18e", 0.4022, 0, 0.25], ["Os", "6b", 0, 0, 0], ["H", "36f", 0.0461, 0.1892, 0.4015]], "relaxed_in": "r²SCAN", "starting_structure": "a calculated one from the Materials Project"}, "values": {"has_imaginary_modes": false, "highest_frequency_cm-1": 1958, "optical_frequencies_at_gamma_cm-1": [123, 123, 130, 133, 140, 140, 167, 167, 203, 206, 206, 216, 222, 222, 281, 317, 317, 400, 400, 405, 408, 408, 408, 438, 438, 448, 452, 471, 471, 480, 480, 533, 549, 740, 751, 766, 766, 772, 772, 776, 776, 786, 795, 795, 800, 817, 817, 822, 822, 832, 841, 1590, 1590, 1590, 1637, 1639, 1639, 1933, 1933, 1945, 1945, 1949, 1958], "frequencies_at_zone_boundary_cm-1": {"q = (0, 1/2, 1)": [52, 64, 86, 91, 120, 123, 139, 166, 174, 184, 206, 211, 213, 226, 237, 262, 269, 287, 302, 311, 333, 336, 392, 397, 412, 418, 427, 437, 448, 462, 464, 488, 490, 502, 532, 546, 747, 751, 767, 772, 775, 776, 778, 779, 787, 791, 803, 803, 811, 820, 821, 827, 835, 835, 1608, 1611, 1688, 1699, 1741, 1745, 1901, 1908, 1918, 1927, 1946, 1948], "q = (1/2, 0, 1/2)": [71, 71, 86, 86, 101, 101, 153, 153, 172, 172, 185, 185, 200, 200, 250, 250, 275, 275, 327, 327, 358, 358, 405, 405, 419, 419, 423, 423, 466, 466, 472, 472, 482, 482, 551, 551, 746, 746, 769, 769, 772, 772, 782, 782, 787, 787, 797, 797, 819, 819, 821, 821, 836, 836, 1614, 1614, 1619, 1619, 1728, 1728, 1915, 1915, 1939, 1939, 1951, 1951], "q = (0, 0, 3/2)": [92, 92, 96, 96, 96, 96, 194, 194, 194, 194, 221, 221, 221, 221, 229, 229, 282, 282, 302, 302, 302, 302, 389, 389, 418, 418, 418, 418, 470, 470, 481, 481, 481, 481, 540, 540, 752, 752, 772, 772, 772, 772, 784, 784, 784, 784, 802, 802, 821, 821, 821, 821, 834, 834, 1714, 1714, 1714, 1714, 1714, 1714, 1906, 1906, 1906, 1906, 1933, 1933]}, "dispersion_cm-1": {"(ζ, 0, 0)": {"ζ = 0": [0, 0, 0, 123, 123, 130, 133, 140, 140, 167, 180, 203, 206, 216, 222, 222, 280, 281, 317, 317, 400, 400, 405, 408, 408, 408, 438, 447, 452, 471, 471, 480, 480, 484, 533, 549, 739, 751, 766, 766, 772, 772, 776, 777, 786, 795, 795, 800, 817, 819, 822, 823, 832, 841, 1590, 1590, 1614, 1637, 1639, 1710, 1933, 1933, 1945, 1945, 1949, 1958], "ζ = 3/4*": [63, 69, 82, 91, 111, 113, 168, 173, 176, 182, 200, 201, 209, 215, 248, 254, 279, 280, 303, 307, 336, 342, 395, 399, 408, 421, 421, 430, 452, 463, 465, 489, 492, 497, 532, 547, 748, 751, 770, 771, 771, 775, 781, 785, 785, 788, 800, 801, 814, 819, 823, 826, 834, 836, 1639, 1652, 1674, 1679, 1724, 1728, 1907, 1909, 1926, 1929, 1942, 1944], "ζ = 3/2": [52, 64, 86, 91, 120, 123, 139, 166, 174, 184, 206, 211, 213, 226, 237, 262, 269, 287, 302, 311, 333, 336, 392, 397, 412, 418, 427, 437, 448, 462, 464, 488, 490, 502, 532, 546, 747, 751, 767, 772, 775, 776, 778, 779, 787, 791, 803, 803, 811, 820, 821, 827, 835, 835, 1608, 1611, 1688, 1699, 1741, 1745, 1901, 1908, 1918, 1927, 1946, 1948]}, "(ζ, ζ, 0)": {"ζ = 0": [0, 0, 0, 123, 123, 130, 133, 140, 140, 167, 180, 203, 206, 216, 222, 222, 280, 281, 317, 317, 400, 400, 405, 408, 408, 408, 438, 447, 452, 471, 471, 480, 480, 484, 533, 549, 739, 751, 766, 766, 772, 772, 776, 777, 786, 795, 795, 800, 817, 819, 822, 823, 832, 841, 1590, 1590, 1614, 1637, 1639, 1710, 1933, 1933, 1945, 1945, 1949, 1958], "ζ = 1/3*": [45, 65, 87, 90, 111, 119, 139, 165, 171, 184, 191, 194, 206, 220, 240, 257, 267, 296, 312, 314, 340, 353, 396, 408, 409, 418, 426, 431, 453, 466, 467, 484, 491, 495, 533, 549, 747, 748, 768, 770, 773, 776, 777, 784, 786, 791, 797, 802, 814, 820, 821, 826, 835, 836, 1613, 1614, 1659, 1675, 1710, 1729, 1911, 1919, 1925, 1932, 1947, 1949], "ζ = 1/2": [52, 64, 86, 91, 120, 123, 139, 166, 174, 184, 206, 211, 213, 226, 237, 262, 269, 287, 302, 311, 333, 336, 392, 397, 412, 418, 427, 437, 448, 462, 464, 488, 490, 502, 532, 546, 747, 751, 767, 772, 775, 776, 778, 779, 787, 791, 803, 803, 811, 820, 821, 827, 835, 835, 1608, 1611, 1688, 1699, 1741, 1745, 1901, 1908, 1918, 1927, 1946, 1948]}, "(0, 0, ζ)": {"ζ = 0": [0, 0, 0, 123, 123, 130, 133, 140, 140, 167, 167, 206, 206, 216, 222, 222, 281, 281, 317, 317, 400, 400, 408, 408, 408, 410, 438, 438, 447, 452, 471, 471, 480, 480, 549, 568, 740, 751, 766, 766, 772, 772, 776, 776, 786, 795, 795, 800, 817, 817, 822, 822, 833, 841, 1590, 1590, 1637, 1639, 1639, 1694, 1933, 1933, 1945, 1945, 1949, 1958], "ζ = 3/4*": [50, 50, 85, 92, 112, 112, 167, 167, 174, 189, 189, 193, 193, 231, 231, 243, 275, 288, 303, 303, 361, 361, 398, 400, 411, 411, 431, 431, 449, 462, 462, 483, 493, 493, 538, 552, 745, 753, 769, 769, 773, 773, 781, 781, 790, 790, 797, 800, 815, 815, 825, 825, 834, 838, 1637, 1637, 1669, 1687, 1687, 1701, 1920, 1920, 1931, 1931, 1940, 1951], "ζ = 3/2": [92, 92, 96, 96, 96, 96, 194, 194, 194, 194, 221, 221, 221, 221, 229, 229, 282, 282, 302, 302, 302, 302, 389, 389, 418, 418, 418, 418, 470, 470, 481, 481, 481, 481, 540, 540, 752, 752, 772, 772, 772, 772, 784, 784, 784, 784, 802, 802, 821, 821, 821, 821, 834, 834, 1714, 1714, 1714, 1714, 1714, 1714, 1906, 1906, 1906, 1906, 1933, 1933]}}, "density_of_states": {"bin_width_cm-1": 100, "percent_of_modes": [6, 12, 10, 7, 17, 3, 0, 17, 11, 0, 0, 0, 0, 0, 0, 0, 6, 3, 0, 9]}, "mean_frequency_cm-1": 707, "mean_frequency_by_element_cm-1": {"Li": 314, "Os": 129, "H": 1065}, "debye_temperature_of_the_mean_frequency_K": 1356, "widest_gap_cm-1": 749, "branch_groups": [{"branches": 34, "range_cm-1": [0, 502], "kinetic_energy_percent": {"Li": 65, "H": 18, "Os": 17}}, {"branches": 2, "range_cm-1": [530, 568], "kinetic_energy_percent": {"Li": 97}}, {"branches": 2, "range_cm-1": [739, 754], "kinetic_energy_percent": {"H": 100}}, {"branches": 10, "range_cm-1": [766, 803], "kinetic_energy_percent": {"H": 99}}, {"branches": 6, "range_cm-1": [811, 841], "kinetic_energy_percent": {"H": 98}}, {"branches": 6, "range_cm-1": [1590, 1745], "kinetic_energy_percent": {"H": 99}}, {"branches": 6, "range_cm-1": [1901, 1958], "kinetic_energy_percent": {"H": 100}}], "zero_point_energy_meV_per_atom": 131.5, "vibrational_free_energy_meV_per_atom": {"50 K": 131, "100 K": 130, "200 K": 124, "298 K": 113, "600 K": 54, "1000 K": -71}, "vibrational_entropy_J_per_K_mol_atoms": {"50 K": 1.0, "100 K": 3.2, "200 K": 8.3, "298 K": 12.9, "600 K": 24.5, "1000 K": 35.1}, "isochoric_heat_capacity_J_per_K_mol_atoms": {"50 K": 1.9, "100 K": 4.9, "200 K": 10.0, "298 K": 13.5, "600 K": 19.2, "1000 K": 22.1}, "isochoric_specific_heat_at_298_K_J_per_g_K": 0.664, "mean_on_site_force_constant_N_per_m": {"Li": 47, "Os": 548, "H": 85}, "rms_displacement_along_one_axis_at_298_K_Å": {"Li": 0.159, "Os": 0.093, "H": 0.177}, "rms_displacement_along_one_axis_at_0_K_Å": {"Li": 0.098, "Os": 0.033, "H": 0.145}, "rms_displacement_by_axis_at_298_K_Å": {"Li": {"c": 0.16, "perpendicular to c": 0.159}, "Os": {"c": 0.094, "perpendicular to c": 0.092}, "H": {"c": 0.176, "perpendicular to c": 0.178}}}, "ground_state": {"method": "r²SCAN", "program": "dft", "energy_above_hull_meV_per_atom": 0, "magnetic_order": "none"}, "notes_on_the_results": {"notes": ["The optical frequencies at Γ are without the shift of the longitudinal modes, which takes none above the highest.", "The zone's boundary is listed only where a wave doubles the cell. The softest mode there has 88% of its kinetic energy on Os. Li moves furthest."]}, "run_times": {"this_property": ["r²SCAN single point (22 atoms, 128 k-points): 9 s on 4 vCPUs (AMD EPYC).", "r²SCAN single point, 56 runs: from 7 s (22 atoms, 128 k-points) to 18 s (44 atoms, 64 k-points) on 16 vCPUs, summing to 11 min.", "r²SCAN DFPT permittivity and Born charges with their ground state (22 atoms, 54 k-points, further k-points of its own for the field's response): 10 s on 16 vCPUs (AMD EPYC).", "phonopy, phonon spectrum and thermal properties from given force constants (22 atoms): 4 s on 4 vCPUs (AMD EPYC).", "phonopy, phonon density of states from given force constants (22 atoms): 3 s on 4 vCPUs (AMD EPYC).", "phonopy, phonon dispersion from given force constants (22 atoms): 2 s on 4 vCPUs (AMD EPYC).", "Together these used 3.1 vCPU-hours."]}}